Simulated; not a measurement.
{"formula": "Ca4NS", "space_group": "P2/m", "property": "Bader charges", "method": {"name": "r²SCAN+rVV10, with Bader's analysis of the density", "program": "our DFT code", "known_error": "In our tests on over 100 crystals, our DFT code's and VASP's mean charges of an element differed by 0.01 e in the median, and by about 0.3 e at most, in perchlorates, where our DFT code's match a calculation with all the electrons."}, "notes": ["Sites are numbered by element in the order of the structure's list, and are given only where an element's atoms differ by 0.05 e or more.", "A Bader charge is not an oxidation state: in a salt it's usually smaller, and in an alloy it also counts how the atoms share the space.", "Our own script averages the atoms' charges, and gives any maximum of the density on a bond between two like atoms of a non-metal or metalloid to those atoms.", "Electrons between the atoms, as in an electride, count as an atom's unless the density has a maximum there."], "caution": "The crystal's structure or ground state is in some doubt; see the notes after the results.", "values": {"mean_charges_e": {"Ca": 1.2, "N": -2.09, "S": -1.62}, "charges_of_unlike_sites_e": {"Ca1": 1.1, "Ca2": 1.3}, "mean_basin_volumes_Å3": {"Ca": 20.3, "N": 22.9, "S": 34.0}, "electrons_outside_the_atoms_per_formula_unit": 1.09}, "structure": {"cell": {"a": 6.394, "b": 3.743, "c": 6.718, "beta": 91.41}, "sites": [["Ca", "2m", 0.2313, 0, 0.2947], ["Ca", "2n", 0.2116, 0.5, 0.8629], ["N", "1a", 0, 0, 0], ["S", "1f", 0, 0.5, 0.5]], "relaxed_in": "r²SCAN+rVV10", "starting_structure": "a calculated one from the Alexandria database"}, "ground_state": {"method": "r²SCAN+rVV10", "program": "our DFT code", "energy_above_hull_meV_per_atom": 88, "magnetic_order": "none"}, "notes_on_the_results": {"notes": ["The density has maxima away from the nuclei, whose 1.09 electrons per formula unit belong to no atom.", "The basins leave out 14% of the cell, where the density is under 0.001 electrons per bohr³ or belongs to no atom.", "The remaining notes are on the crystal's structure and ground state.", "No moments are counted, by the atomic spheres and the net moment, but the run that gives the ground state's energy is spin-polarised, which the real crystal may not be. Its spin density's absolute value adds up to 0.14 μB per atom. Other results here may be for a state without spin."]}, "run_times": {"this_property": ["Our DFT code, r²SCAN+rVV10 single point with Bader charges (6 atoms, 560 k-points, spin-polarised): 33 s on 16 vCPUs (AMD EPYC)."]}}